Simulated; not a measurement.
{"formula": "Mg4TiN4", "space_group": "P-1", "property": "doping limits", "method": {"name": "r²SCAN supercells of the charged native defects, at one k-point, corrected for their size, and set against HSE06's band edges", "program": "VASP 6.6.1, with our DFT code for the band edges and the permittivity, and pydefect 0.10.1 for the correction", "known_error": "Where two crystals' limits differed by 0.75 eV or more, the one with the lower value had reached the higher measured carrier density in 26 of 26 p-type pairs, mostly against three oxides, and 36 of 47 n-type ones, and in wide gaps the limits can be too hopeful by 0.7 eV or more."}, "notes": ["The limits are from vacancies of Mg, Ti and N; interstitial Mg, Ti and N; the antisites N on Mg, N on Ti, Mg on N, Ti on N, Ti on Mg and Mg on Ti. Of the sites of Mg and N, only three each were calculated. Net charges are in brackets, with any spin. With its electrons paired, each is taken at its usual charges, or, if it has none, at growing charges of both signs, up to one that is too great for it, and beyond 4 only as far as its ions' full charges lead. Unpaired electrons are tried where one of those states has a level for them. A listed state needn't be the defect's stable one anywhere in the gap, and at a high charge may include carriers that the host traps beside it. The supercell has 72 atoms, and its images lie 10.2 Å apart. There, at one mean-value k-point, away from Γ, VASP relaxed 195 defect structures with PBEsol, and then, with r²SCAN, each defect's best at each charge that it held. A relaxation stops, often at its first step in the second functional, once it is predicted to gain under 4 meV more in the first or 8 meV in the second, and that gain is counted. One that runs out of steps may have up to 50 meV left. The size correction (after Kumagai and Oba) uses a static permittivity of 11.7 to 13.0 by axis.", "A limit is the Fermi level at which the first of these native defects costs nothing, and says nothing of whether a dopant dissolves or is shallow.", "The remaining notes are on the crystal's structure and ground state.", "The gap in r²SCAN is typically 20 to 30% too narrow, by our tests."], "values": {"host_band_gap_eV": 2.78, "p_type_limit_above_valence_band_eV": 1.13, "n_type_limit_below_conduction_band_eV": -0.55, "growth_for_these_limits": "the best for each doping"}, "structure": {"cell": {"a": 5.424, "b": 5.443, "c": 8.218, "alpha": 70.68, "beta": 83.59, "gamma": 68.87}, "sites": [["Mg", "2i", 0.2267, 0.3235, 0.2957], ["Mg", "2i", 0.2366, 0.5549, 0.9259], ["Mg", "2i", 0.242, 0.9793, 0.0867], ["Mg", "2i", 0.2548, 0.7401, 0.5028], ["Ti", "2i", 0.2222, 0.1072, 0.7301], ["N", "2i", 0.0063, 0.9148, 0.696], ["N", "2i", 0.01, 0.309, 0.8792], ["N", "2i", 0.3404, 0.3196, 0.5267], ["N", "2i", 0.4929, 0.8088, 0.8915]], "relaxed_in": "r²SCAN", "starting_structure": "a calculated one from the Materials Project"}, "ground_state": {"method": "r²SCAN", "program": "our DFT code", "energy_above_hull_meV_per_atom": 34, "magnetic_order": "none"}, "notes_on_the_results": {"notes": ["Aligned by the mean electrostatic potential, HSE06's valence-band top lies 0.58 eV below r²SCAN's, and its conduction-band bottom 0.01 eV below r²SCAN's, whose gap is 2.22 eV with the supercell's settings. HSE06 can make a gap this wide too narrow, and both limits too hopeful. In our tests the limits were up to 0.7 eV too hopeful in main-group oxides and nitrides, and the gaps fell shortest in salts, while those of titanates and a tantalate were about right. The chemical potentials are bounded by the crystal's competing phases, calculated in our DFT code with r²SCAN at 0 K, and by N₂ at 1000 K and 1 bar, with free energies from CODATA and the NIST-JANAF tables. Any lower form of its own formula is ignored. These energies put the crystal 34 meV per atom above its competing phases of other formulas, so it is taken as level with them, which narrows the chemical potentials' range or fixes them.", "p-type limit: 1.13 eV, counted from the valence-band top into the gap. With the Fermi level there, Ti on Mg (2+) costs nothing. This is with chemical potentials, counted from the elements at 0 K, of −0.85 eV for Mg, −3.35 eV for Ti and −1.03 eV for N, in equilibrium with N₂ gas at 1000 K and 1 bar, solid Mg₃N₂ from the Materials Project and solid MgTiN₂ from the Materials Project.", "In that growth, with the Fermi level at the valence-band top, the formation energies, in the order in which the donors would pin it, are −2.25 eV for Ti on Mg (2+), −1.41 eV for the N vacancy (2+, spin 1/2), −1.85 eV for the N vacancy (3+), −2.47 eV for Mg on N (5+), −1.95 eV for Mg on N (4+, spin 1/2), −1.61 eV for Ti on N (6+, spin 1/2), −0.25 eV for Ti on Mg (+, spin 1/2), −1.10 eV for Ti on N (5+), −1.41 eV for Ti on N (7+), −0.09 eV for the N vacancy (+), −0.05 eV for Mg on N (3+), 0.16 eV for interstitial Ti (4+), 0.40 eV for Ti on N (4+, spin 1/2), 0.49 eV for interstitial Ti (3+, spin 1/2), 0.53 eV for interstitial N (3+), 0.50 eV for interstitial Mg (2+), 0.81 eV for interstitial N (2+, spin 1/2), 3.78 eV for N on Mg (4+, spin 1/2), 1.94 eV for Mg on N (2+, spin 1/2), 3.42 eV for Ti on N (3+), 3.94 eV for N on Mg (3+), 1.62 eV for interstitial N (+, spin 1), 3.49 eV for N on Mg (2+, spin 1/2), 4.06 eV for N on Ti (2+, spin 1/2), 2.42 eV for interstitial Mg (+, spin 1/2), 4.94 eV for Ti on N (2+, spin 1/2), 3.34 eV for N on Mg (+), 4.18 eV for Mg on N (+), 4.74 eV for N on Ti (+) and 7.48 eV for Ti on N (+, spin 1). Where a defect costs more at a greater charge, by these energies it never takes that charge with the Fermi level in the gap. For a lower form of Ti on N (+, spin 1) and a lower form of Ti on N (3+) there is only a rough estimate from PBEsol, by which each would pin the Fermi level later. Ti on Mg (2+) has 4 N at 1.92 to 2.03 Å, where Mg had 4 N at 2.10 to 2.20 Å.", "n-type limit: −0.55 eV, counted from the conduction-band bottom into the gap, and so inside the band. Only with the Fermi level there would Mg on Ti (2−) cost nothing. In a gap this wide, the error in that edge leaves it open whether n-type doping is hindered. This is with chemical potentials, counted from the elements at 0 K, of 0.00 eV for Mg, −1.65 eV for Ti and −2.30 eV for N, in equilibrium with elemental Mg, solid Mg₃N₂ from the Materials Project and solid MgTiN₂ from the Materials Project.", "In that growth, with the Fermi level at the conduction-band bottom, the formation energies, in the order in which the acceptors would pin it, are 1.09 eV for Mg on Ti (2−), 2.11 eV for the Mg vacancy (2−), 3.20 eV for interstitial N (3−), 3.53 eV for the N vacancy (3−), 2.55 eV for the N vacancy (2−, spin 1/2), 1.60 eV for the N vacancy (−), 3.30 eV for interstitial N (2−, spin 1/2), 7.28 eV for the Ti vacancy (4−), 2.18 eV for Mg on Ti (−, spin 1/2), 6.85 eV for the Ti vacancy (3−, spin 1/2), 11.53 eV for N on Ti (5−), 7.23 eV for N on Mg (3−), 10.10 eV for N on Ti (4−, spin 1/2), 9.08 eV for N on Ti (3−, spin 1), 9.68 eV for Ti on N (3−), 3.25 eV for interstitial N (−), 6.64 eV for N on Mg (2−, spin 1/2), 4.25 eV for the Mg vacancy (−, spin 1/2), 8.85 eV for N on Ti (2−, spin 1/2), 5.01 eV for Mg on N (−), 7.38 eV for N on Mg (−), 7.91 eV for Ti on N (−) and 10.59 eV for N on Ti (−). Where a defect costs more at a greater charge, by these energies it never takes that charge with the Fermi level in the gap. Mg on Ti (2−) has 4 N at 1.99 to 2.13 Å, where Ti had 4 N at 1.89 to 1.96 Å.", "N on Ti (3+) is left out, since it doesn't hold that charge here, and takes electrons from the valence band or from distant atoms. N on Mg (5−), N on Mg (4−), N on Ti (7−), N on Ti (6−), Mg on N (3−), Mg on N (2−) and Ti on N (2−) are left out, since each doesn't hold that charge here, and gives electrons to the conduction band or to distant atoms. Whether a defect holds a charge was tested only in PBEsol or r²SCAN, so a state that is left out might be held with the Fermi level between r²SCAN's band edge and HSE06's. A hole or an electron in a wide orbital that is made of a band's own states is taken to move with that band's edge from r²SCAN to HSE06. The formation energies above include that change, which is 0.58 eV for N on Mg (2+, spin 1/2), −0.01 eV for Ti on N (+, spin 1), −0.05 eV for the N vacancy (3−), −0.03 eV for the N vacancy (−), −0.03 eV for the N vacancy (2−, spin 1/2) and 0.58 eV for the Mg vacancy (−, spin 1/2)."]}, "run_times": {"this_property": ["Our DFT code, r²SCAN single point (18 atoms, 60 k-points): 14 s on 4 vCPUs (Intel Xeon 6975P-C).", "Our DFT code, HSE06 single point with band energies (18 atoms, 60 k-points, bands at 1 k-point): 93 s on 16 vCPUs (Intel Xeon).", "Our DFT code, r²SCAN single point with band energies (18 atoms, 120 k-points, bands at 4 k-points): 26 s on 4 vCPUs (Intel Xeon Platinum 8488C).", "Our DFT code, r²SCAN DFPT Γ-point phonons, permittivity and Born charges with their ground state (18 atoms, 75 k-points, further k-points of its own for the field's response): 61 s on 16 vCPUs (AMD EPYC).", "pydefect, finite-size charge corrections, 253 runs: 2 to 4 s each on 4 vCPUs, summing to 10 min.", "Its runs, timed or not, include those on the perfect crystal, and any on an element, but not those behind its hull of competing phases."]}}